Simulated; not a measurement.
{"formula": "Mg2Zr3Rh3", "space_group": "P6_3/mcm", "property": "optical response and colour of a metal", "method": {"name": "r²SCAN", "program": "dft", "known_error": "In our tests on 21 metals, its reflectance near 633 nm missed the measured one by 4 percentage points in the median, but by 19 to 28 in copper, TiN and AuAl₂, and in an earlier test by 38 in VN."}, "notes": ["The spectrum is that of independent particles, without local fields or spin–orbit coupling. The free electrons' damping isn't calculated, but taken as 0.1 eV. The transitions between bands are smeared by 0.1 eV, and their lifetimes, which would smooth peaks and dips, are left out.", "A reflectance is a flat surface's at normal incidence, and the colour is that of its mirror reflection in daylight. They and ε are means over polarisations. The film is free-standing and has that mean ε, and the sunlight is AM1.5G. The sphere is far smaller than the wavelength, and a value for a range is a mean over photon energy.", "The lowest plasmon is taken as the first energy at which ε₁ rises through zero with an ε₂ under 2, or under 5 if that zero is sharp. The strongest peak of energy loss can lie far higher. Over 8 eV ε₁ often grazes zero, so the plasmon can be many eV wide, and another zero could have counted. Its energy hasn't been tested against measurement."], "values": {"unscreened_plasma_energy_of_free_electrons_eV": 3.54, "least_unscreened_plasma_energy_over_polarisations_eV": 2.99, "polarisation_of_plasmon_and_onset": "along c", "lowest_plasmon_eV": 10.27, "interband_onset_eV": null, "reflectance_percent": {"450 nm": 56, "550 nm": 58, "633 nm": 59, "650 nm": 59}, "permittivity_at_633_nm": {"ε1": -0.64, "ε2": 23}, "interband_ε2": {"0.5 eV": 85, "0.75 eV": 58, "1 eV": 35, "1.25 eV": 38, "1.5 eV": 26, "2 eV": 23, "3 eV": 14, "5 eV": 8.9}, "plasmonic_quality_−ε1/ε2_at_633_nm": 0.03, "colour_CIELAB": {"L*": 81, "a*": 1, "b*": 3, "C*": 3}, "sunlight_absorbed_by_an_opaque_piece_percent": 38, "daylight_through_a_10_nm_film_percent": 20, "width_of_hyperbolic_range_eV": 0.0, "absorption_of_a_small_sphere_in_water_um2_per_um3": {"400 to 700 nm": 15, "700 to 1350 nm": 4.6}, "mean_interband_ε2_from_800_to_2500_nm": 44}, "structure": {"cell": {"a": 7.842, "c": 5.437}, "sites": [["Mg", "4d", "1/3", "2/3", 0], ["Zr", "6g", 0.2504, 0, 0.25], ["Rh", "6g", 0.6085, 0, 0.25]], "relaxed_in": "r²SCAN", "starting_structure": "a calculated one from the Alexandria database"}, "ground_state": {"method": "r²SCAN", "program": "dft", "energy_above_hull_meV_per_atom": 11, "magnetic_order": "none"}, "notes_on_the_results": {"notes": ["The free electrons' plasma energy is 3.54 eV (3.0 across c and 4.4 along c). The plasmon is given for light polarised along c, where the crystal conducts best. That polarisation's ε₁ first rises through zero at 0.94 eV, but with an ε₂ of 41 that is too damped to count as a plasmon. The lowest zero that is sharp, or has little loss, is the plasmon at 10.27 eV.", "For light polarised along c, the ε₂ of the transitions between bands is already over 1 at 0.3 eV, the lowest energy that is looked at, so no onset is given. A clear window, in which it stays under 1 just above the plasmon, is looked for only where the plasmon lies under 5 eV.", "At 633 nm, by axis, ε is 5.1 + 26i across c and −12 + 16i along c. Depending on the polarisation, it reflects 55% across c and 68% along c, a contrast of 13 points.", "The absorption of a small sphere of it in water has no strong, clear peak between 0.5 and 5 eV, but rises to 60 μm² per μm³ by 5 eV. The sphere's plasmon needs ε₁ near −3.5 and a small ε₂.", "From 1.51 eV to 2.15 eV, ε₁ is negative for one polarisation and positive for another, and that is the widest of several such stretches. But to count as hyperbolic it has to be larger in size than ε₂ in both, and no such range is 0.05 eV wide. Within that stretch it comes nearest at 1.96 eV, where ε is 5.2 + 26i across c and −12 + 16i along c."]}, "run_times": {"this_property": ["r²SCAN single point with independent-particle optics (16 atoms, 288 k-points, 255 bands, k·p interpolation between the k-points): 1.7 min on 4 vCPUs (AMD EPYC)."]}}